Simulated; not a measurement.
{"formula": "Mg3RhPd", "space_group": "Cmcm", "property": "orbital make-up of the electronic states", "method": {"name": "r²SCAN, with Löwdin's projections of the states", "program": "our DFT code", "known_error": "In our tests on 61 crystals, our DFT code and VASP agreed within 0.05 eV on a centre and 1 point on a share nine times in ten, but another choice of orbitals often changes a share by 10 to 60% of itself, and typically moves a centre by 0.1 eV, or by 0.3 for an early metal's d and 0.7 for a metal's p."}, "notes": ["Our DFT code projects the states on free atoms' orbitals, made orthogonal by Löwdin's method, and our own script averages over energy, so counts and shares are approximate.", "A shell's centre is the mean energy of the middle 80% of its filled states, over all its element's atoms, and its marks are the means around their 10% and 90% points. Its count includes its share of the bonds, so a formally empty shell has one too.", "Energies are from the Fermi level, and states are counted down to −12 eV. A shell may have gaps between its marks, so its centre is a mean and needn't be a level. Weight in a distant band can pull a mark far out, and the centre too.", "Densities of states are of both spins, and are converged to about 5%, except beside narrow peaks and in dips. Those at the Fermi level are averaged over about 0.1 eV, so beside a steep edge they take in its tail."], "caution": "Some of these results are doubtful; see the notes after them.", "structure": {"cell": {"a": 4.442, "b": 16.639, "c": 4.441}, "sites": [["Mg", "4c", 0, 0.0655, 0.25], ["Mg", "4c", 0, 0.2496, 0.25], ["Mg", "4c", 0, 0.4322, 0.25], ["Rh", "4c", 0, 0.8464, 0.25], ["Pd", "4c", 0, 0.6558, 0.25]], "relaxed_in": "r²SCAN", "starting_structure": "a calculated one from the Alexandria database"}, "values": {"filled_shells": {"Rh 4d": {"electrons_per_atom": 9.0, "centre_eV": -2.05, "lower_mark_eV": -3.7, "upper_mark_eV": -1.2}, "Pd 4d": {"electrons_per_atom": 9.6, "centre_eV": -3.35, "lower_mark_eV": -4.3, "upper_mark_eV": -1.9}}, "states_at_the_fermi_level_per_eV_per_atom": 0.26, "mean_states_per_eV_per_atom_in_ranges_from_the_fermi_level": {"−1.5 to 0 eV": 0.47, "−0.3 to 0 eV": 0.25, "0 to 0.3 eV": 0.27, "0 to 1.5 eV": 0.33}, "shares_at_the_fermi_level_percent": {"Rh 4d": 22, "Pd 4d": 6, "the rest": 72}, "states_at_the_fermi_level_per_eV_per_atom_of_its_element": {"Rh 4d": 0.28, "Pd 4d": 0.082}}, "ground_state": {"method": "r²SCAN", "program": "our DFT code", "energy_above_hull_meV_per_atom": 7, "magnetic_order": "none"}, "notes_on_the_results": {"notes": ["Within 1.5 eV of the Fermi level the density of states, per eV and atom and averaged over about 0.1 eV, is highest (1.50) at the lower end of that range. Within 1.5 eV of the Fermi level it is lowest (0.24) at −0.15 eV.", "The rest of the states lies in shells that aren't named, such as most elements' outer s, or in no orbital, as between the atoms. At the Fermi level it is so large that the named shells are a poor description. Most metals' empty p shells aren't projected on, so their neighbours' counts and shares take in part of that weight."]}, "run_times": {"this_property": ["Our DFT code, r²SCAN single point with density of states (10 atoms, 8×8×8 k-mesh, 15×15×15 k-mesh for the density of states): 34 s on 16 vCPUs (AMD EPYC)."]}}